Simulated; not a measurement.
{"formula": "LaPd2B2C", "space_group": "I4/mmm", "property": "Bader charges", "method": {"name": "r²SCAN, with Bader's analysis of the density", "program": "our DFT code", "known_error": "In our tests on over 100 crystals, our DFT code's and VASP's mean charges of an element differed by 0.01 e in the median, and by about 0.3 e at most, in perchlorates, where our DFT code's match a calculation with all the electrons."}, "notes": ["A Bader charge is not an oxidation state: in a salt it's usually smaller, and in an alloy it also counts how the atoms share the space.", "Our own script averages the atoms' charges, and gives any maximum of the density on a bond between two like atoms of a non-metal or metalloid to those atoms.", "Electrons between the atoms, as in an electride, count as an atom's unless the density has a maximum there."], "values": {"mean_charges_e": {"La": 1.71, "Pd": -0.4, "B": 0.77, "C": -2.45}, "mean_basin_volumes_Å3": {"La": 19.5, "Pd": 16.8, "B": 6.1, "C": 15.5}}, "structure": {"cell": {"a": 3.963, "c": 10.277}, "sites": [["La", "2a", 0, 0, 0], ["Pd", "4d", 0, 0.5, 0.25], ["B", "4e", 0, 0, 0.3564], ["C", "2b", 0, 0, 0.5]], "relaxed_in": "r²SCAN", "starting_structure": "a calculated one from the Materials Project"}, "ground_state": {"method": "r²SCAN", "program": "our DFT code", "energy_above_hull_meV_per_atom": 29, "magnetic_order": "none"}, "run_times": {"this_property": ["Our DFT code, r²SCAN single point with Bader charges (6 atoms, 1,125 k-points): 16 s on 4 vCPUs (AMD EPYC)."]}}